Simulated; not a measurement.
{"formula": "Ca3ZnGe5O14", "space_group": "P321", "property": "effective masses", "method": {"name": "r²SCAN without spin–orbit coupling or phonons, as the bare bands' conductivity masses, averaged over each edge's carriers at 300 K", "program": "The DFT code and BoltzTraP2 26.3.1", "known_error": "We have no test on bands as narrow as its holes', whose masses depend strongly on the functional, and whose real carriers often hop as small polarons, while in our tests the electrons' masses of 12 semiconductors were 8% off HSE06's."}, "notes": ["A carrier's mass is the harmonic mean over directions.", "The distance to the next band is the least at one k-point, among the states within 0.1 eV of the edge.", "Values are capped at 50 mₑ. A heavier mass is only rough, and the interpolation's noise can make it far too light.", "Coordinates of k are in the reciprocal axes of the conventional cell.", "The remaining notes are on the crystal's structure and ground state.", "The gap in r²SCAN is typically 20 to 30% too narrow, by our tests."], "values": {"electron_mass_mₑ": 0.4, "electron_density_of_states_mass_mₑ": 0.4, "effective_density_of_conduction_states_at_300_K_per_cm3": 6.3e+18, "conduction_bottom_at": "Γ", "distance_to_the_next_conduction_band_eV": 2.31, "hole_mass_mₑ": 5.7, "hole_masses_by_direction_mₑ": {"in the ab plane": "over 50", "along c": 2.0}, "hole_density_of_states_mass_mₑ": 14, "effective_density_of_valence_states_at_300_K_per_cm3": 1.3e+21, "valence_top_at": "near k = (0, 0, 0.17)", "distance_to_the_next_valence_band_eV": 0.0}, "structure": {"cell": {"a": 8.013, "c": 5.071}, "sites": [["Ca", "3e", 0.4138, 0, 0], ["Zn", "1a", 0, 0, 0], ["Ge", "2d", "1/3", "2/3", 0.5229], ["Ge", "3f", 0.7598, 0, 0.5], ["O", "2d", "1/3", "2/3", 0.1864], ["O", "6g", 0.0845, 0.2318, 0.258], ["O", "6g", 0.1434, 0.6797, 0.6848]], "relaxed_in": "r²SCAN", "starting_structure": "a calculated one from the Alexandria database"}, "ground_state": {"method": "r²SCAN", "program": "dft", "energy_above_hull_meV_per_atom": 25, "magnetic_order": "none"}, "notes_on_the_results": {"notes": ["Holes, whose edge lies at a point near k = (0, 0, 0.17): 120 mₑ in the ab plane and 1.96 along c, with a harmonic mean of 5.71. Their density-of-states mass, with all bands and valleys, is 13.9 mₑ. At the edge's own wavevector, the next band lies 0.23 eV lower. Among the states within 0.1 eV of the edge, that vertical distance falls to zero."]}, "run_times": {"this_property": ["r²SCAN single point with band energies, 5 runs (23 atoms, 36 k-points): from 14 s (bands at 31 k-points) to 69 s (bands at 320 k-points) on 16 vCPUs (AMD EPYC), summing to 3.5 min.", "r²SCAN single point with band energies, 2 runs (23 atoms, 36 k-points): 12 s (bands at 1 k-point) and 38 s (bands at 29 k-points) on 4 vCPUs (AMD EPYC).", "BoltzTraP2, band interpolation and Boltzmann transport (23 atoms, 4 bands, 367 irreducible k-points): 12 s on 4 vCPUs (Intel Xeon).", "Together these used 61 vCPU-minutes."]}}